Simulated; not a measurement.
{"formula": "CsRbSb2Se4", "space_group": "C2", "property": "relaxed structure and formation energy", "method": {"name": "r²SCAN+rVV10", "program": "dft"}, "notes": ["A learned potential took the relaxation's first steps, and DFT finished it. No distortion of lower symmetry was looked for, except any that an order of spins or orbitals brings, so the crystal may be unstable against one.", "The values with spin–orbit coupling rest on a further run, with no atom moved. All the others leave it out.", "The hull is built from a list of measured and predicted phases of these elements, in the same method. Most of those were relaxed by a learned potential and then loosely by DFT, which in a few left the potential's cell as it was.", "A label such as Sb1 counts that element's sites, in the structure's order.", "Our list of phases has no other structure of this formula, so none was compared.", "The gap in r²SCAN+rVV10 is typically 20 to 30% too narrow, by our tests."], "values": {"formation_energy_eV_per_atom": -0.799, "energy_above_hull_meV_per_atom": 35, "cohesive_energy_eV_per_atom": 3.05, "band_gap_eV": 1.67, "gap_is_direct": false, "least_direct_gap_eV": 1.72, "density_g_per_cm3": 4.28, "volume_Å3_per_atom": 37.74, "magnetic_order": "none", "formation_energy_with_spin_orbit_eV_per_atom": -0.794, "band_gap_with_spin_orbit_eV": 1.62, "least_direct_gap_with_spin_orbit_eV": 1.64, "dimensions_of_bonding": 3, "is_polar": true, "nearest_neighbours_Å": {"Sb–Se": 2.57, "Cs–Se": 3.51, "Rb–Se": 3.51}, "neighbours": {"Cs": "6 Se (2 at 3.51, 2 at 3.53 and 2 at 3.60 Å)", "Rb": "6 Se (2 at 3.51, 2 at 3.53 and 2 at 3.58 Å)", "Sb1": "4 Se (2 at 2.57 and 2 at 2.88 Å, the nearest two 105° apart) [SbSe₄, all to one side, with angles of 87, 90, 105 and 174°]", "Sb2": "4 Se (2 at 2.57 and 2 at 2.90 Å, the nearest two 105° apart) [SbSe₄, all to one side, with angles of 87, 90, 105 and 174°]", "Se1": "2 Sb at 2.57 and 2.88 Å (93° apart), 2 Rb at 3.51 and 3.53 Å and 1 Cs at 3.60 Å", "Se2": "2 Sb at 2.57 and 2.90 Å (93° apart), 2 Cs at 3.51 and 3.53 Å and 1 Rb at 3.58 Å"}, "shortest_distances_of_other_pairs_Å": {"Sb–Sb": 3.98}, "lowest_mixture_of_other_formulas": [{"formula": "CsSbSe2", "space_group": "P2_1/c", "share_of_atoms": 0.5, "formation_energy_eV_per_atom": -0.848, "structure_is_from": "the Materials Project"}, {"formula": "RbSbSe2", "space_group": "P-1", "share_of_atoms": 0.5, "formation_energy_eV_per_atom": -0.819, "structure_is_from": "the Materials Project"}], "energy_above_that_mixture_meV_per_atom": 35}, "structure": {"cell": {"a": 9.409, "b": 10.281, "c": 7.181, "beta": 119.63}, "sites": [["Cs", "2a", 0, 0, 0], ["Rb", "2b", 0, 0.3079, 0.5], ["Sb", "2a", 0, 0.5711, 0], ["Sb", "2b", 0, 0.7372, 0.5], ["Se", "4c", 0.2002, 0.5855, 0.4597], ["Se", "4c", 0.2017, 0.7224, 0.9622]], "relaxed_in": "r²SCAN+rVV10", "before_relaxation": {"source": "a calculated one from the Open Quantum Materials Database", "space_group": "C2", "cell": {"a": 9.637, "b": 10.535, "c": 7.339, "beta": 120.13}, "sites": [["Cs", "2a", 0, 0, 0], ["Rb", "2b", 0, 0.2973, 0.5], ["Sb", "2a", 0, 0.5712, 0], ["Sb", "2b", 0, 0.7258, 0.5], ["Se", "4c", 0.1971, 0.5764, 0.4592], ["Se", "4c", 0.1986, 0.7203, 0.962]]}}, "notes_on_the_results": {"notes": ["Through its 4 Se, each Sb shares edges with 2 Sb. That count leaves out Cs and Rb.", "The formation energy is relative to bcc Cs, bcc Rb, rhombohedral Sb and trigonal Se.", "No moments survive from a start with parallel spins.", "The band gap is indirect, from the zone-boundary point k = (0, 1, 0) to a point near k = (0.08, 1, −0.28). At their nearest, the two edges' k-points lie 0.26 Å⁻¹ apart. The least direct gap lies at a point near k = (0.02, 1, −0.15). Here k is in the reciprocal axes of the conventional cell."], "on_the_method": {"known_error": "On compounds with a large volume per atom in our tests, it missed measured formation enthalpies by 0.06 eV per atom and volumes by 1.7% on average. Its competing phases and elements may have used any of our builds. Put on one zero, their energies agreed within 0.13 meV per atom in nine of ten, but about one magnetic run in fifty ended in another state."}}, "run_times": {"relaxation_and_ground_state": ["The learned potential PET-MAD, first guess at the structure, which DFT may not use (8 atoms): 13 s on 4 vCPUs (AMD EPYC).", "r²SCAN+rVV10 single point, 2 runs (8 atoms): 11 s (3×3×3 k-mesh) and 31 s (36 k-points, spin-polarised) on 4 vCPUs (Intel Xeon).", "r²SCAN+rVV10 relaxation, 2 runs (8 atoms): 18 s (36 k-points, 9 steps) and 29 s (144 k-points, 5 steps) on 16 vCPUs (Intel Xeon).", "r²SCAN+rVV10 single point with band energies (8 atoms, 36 k-points, bands at 89 k-points): 16 s on 16 vCPUs (Intel Xeon).", "r²SCAN+rVV10 single point with band energies, 3 runs (8 atoms, 36 k-points): from 17 s (bands at 10 k-points) to 31 s (bands at 35 k-points) on 4 vCPUs (Intel Xeon), summing to 74 s.", "r²SCAN+rVV10+SOC single point with band energies (8 atoms, 3×3×3 k-mesh, bands at 13 k-points): 13 s on 16 vCPUs (Intel Xeon).", "Together these used 29 vCPU-minutes."]}}